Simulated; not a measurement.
{"formula": "Cu3VTe3S", "space_group": "R3m", "property": "phonon spectrum", "method": {"name": "harmonic phonons by finite displacements in r²SCAN", "program": "The DFT code for the forces and phonopy 4.13 for the interpolation, with our own scripts for the force constants and sums", "known_error": "In our tests of r²SCAN on insulators without moments, the highest optical frequency at Γ, without any longitudinal shift, was typically 1.3% from the measured one (91 crystals) and the entropy at 298 K 1.2% (62), with nine in ten within about 6 and 4%, but one soft polar mode was 30% too low."}, "notes": ["The force constants are from frozen waves at 4 distinct wavevectors, on a superlattice that is at least 11 Å across.", "The LO–TO splitting is from Born charges and ε∞ found by perturbation theory with r²SCAN.", "The optical frequencies at Γ are without the shift of the longitudinal modes.", "The sums over the modes are given whether or not the crystal survives to each temperature, and leave out anharmonicity and thermal expansion.", "An instability between the calculated wavevectors could be missed, as could a weak one to a uniform strain.", "The Debye temperature is that of a Debye spectrum with the same mean frequency, and can lie far from the usual one, which rests on the sound waves.", "The dispersion's lines are in the reciprocal axes of the conventional cell, and run from Γ up to the wave that doubles the primitive cell. A point with * is interpolated, which is least sure for the lowest branches, and can make a real mode imaginary. At ζ = 0 the longitudinal modes have their shift for that direction.", "Wavevectors q are in the reciprocal axes of the conventional cell.", "The values leave out spin–orbit coupling.", "The remaining notes are on the crystal's structure and ground state.", "r²SCAN puts Cu's and Ag's filled d levels too high, so such a compound's gap is typically 0.6 to 1.1 eV too narrow, and can close."], "values": {"has_imaginary_modes": false, "highest_frequency_cm-1": 429, "optical_frequencies_at_gamma_cm-1": [65, 73, 73, 112, 112, 129, 154, 154, 156, 156, 162, 174, 175, 177, 177, 217, 282, 282, 313, 313, 420], "highest_longitudinal_frequency_at_gamma_cm-1": 425, "frequencies_at_zone_boundary_cm-1": {"q = (1/2, 0, 1/2)": [38, 41, 62, 70, 73, 78, 109, 110, 120, 146, 152, 152, 156, 168, 174, 175, 178, 178, 216, 282, 284, 312, 313, 420], "q = (0, 0, 3/2)": [40, 45, 45, 77, 77, 88, 88, 91, 138, 151, 151, 163, 169, 169, 170, 174, 174, 180, 221, 285, 285, 318, 318, 429], "q = (0, 1/2, 1)": [41, 60, 64, 70, 78, 80, 88, 118, 120, 146, 146, 156, 164, 170, 173, 173, 177, 179, 218, 282, 286, 313, 316, 422]}, "dispersion_cm-1": {"(ζ, 0, 0)": {"ζ = 0": [0, 0, 0, 65, 73, 73, 112, 114, 129, 154, 154, 156, 156, 162, 174, 175, 177, 177, 217, 282, 282, 313, 314, 420], "ζ = 3/8*": [32, 32, 55, 66, 73, 75, 108, 117, 121, 148, 148, 157, 158, 164, 174, 175, 178, 178, 215, 283, 283, 313, 313, 420], "ζ = 3/4*": [49, 51, 53, 67, 72, 83, 101, 101, 131, 147, 148, 160, 163, 168, 173, 175, 176, 179, 220, 284, 284, 315, 315, 424], "ζ = 9/8*": [45, 51, 51, 70, 72, 83, 96, 101, 134, 148, 148, 161, 165, 169, 173, 174, 175, 179, 222, 284, 285, 315, 316, 425], "ζ = 3/2": [41, 60, 64, 70, 78, 80, 88, 118, 120, 146, 146, 156, 164, 170, 173, 173, 177, 179, 218, 282, 286, 313, 316, 422]}, "(ζ, ζ, 0)": {"ζ = 0": [0, 0, 0, 65, 73, 73, 112, 114, 129, 154, 154, 156, 156, 162, 174, 175, 177, 177, 217, 282, 282, 313, 314, 420], "ζ = 1/6*": [25, 27, 45, 67, 72, 75, 110, 116, 124, 149, 150, 155, 159, 163, 174, 175, 177, 178, 215, 282, 283, 313, 313, 420], "ζ = 1/4*": [36, 39, 59, 67, 71, 77, 108, 117, 119, 147, 148, 155, 161, 164, 173, 175, 177, 179, 215, 283, 283, 313, 313, 420], "ζ = 1/3*": [44, 50, 63, 67, 72, 78, 103, 116, 119, 146, 147, 155, 163, 165, 173, 176, 177, 179, 216, 282, 285, 313, 314, 421], "ζ = 1/2": [41, 60, 64, 70, 78, 80, 88, 118, 120, 146, 146, 156, 164, 170, 173, 173, 177, 179, 218, 282, 286, 313, 316, 422]}, "(0, 0, ζ)": {"ζ = 0": [0, 0, 0, 65, 73, 73, 112, 112, 132, 154, 154, 156, 156, 162, 174, 175, 177, 177, 217, 282, 282, 313, 313, 425], "ζ = 3/8*": [24, 24, 40, 63, 73, 73, 110, 110, 132, 149, 149, 161, 161, 162, 174, 175, 176, 176, 220, 282, 282, 314, 314, 424], "ζ = 3/4*": [42, 42, 56, 71, 72, 72, 104, 104, 133, 147, 147, 162, 165, 165, 174, 175, 175, 177, 223, 283, 283, 315, 315, 424], "ζ = 9/8*": [46, 47, 47, 72, 72, 87, 95, 95, 136, 149, 149, 162, 168, 168, 172, 175, 175, 179, 222, 284, 284, 317, 317, 427], "ζ = 3/2": [40, 45, 45, 77, 77, 88, 88, 91, 138, 151, 151, 163, 169, 169, 170, 174, 174, 180, 221, 285, 285, 318, 318, 429]}}, "density_of_states": {"bin_width_cm-1": 25, "percent_of_modes": [0, 7, 13, 7, 8, 9, 20, 10, 4, 0, 0, 8, 8, 0, 0, 0, 4, 0]}, "mean_frequency_cm-1": 167, "mean_frequency_by_element_cm-1": {"Cu": 141, "V": 276, "Te": 121, "S": 278}, "debye_temperature_of_the_mean_frequency_K": 321, "widest_gap_cm-1": 102, "branch_groups": [{"branches": 9, "range_cm-1": [0, 138], "kinetic_energy_percent": {"Te": 59, "Cu": 34}}, {"branches": 9, "range_cm-1": [145, 180], "kinetic_energy_percent": {"Cu": 62, "Te": 33}}, {"branches": 1, "range_cm-1": [215, 223], "kinetic_energy_percent": {"Te": 38, "V": 32, "S": 27}}, {"branches": 2, "range_cm-1": [282, 286], "kinetic_energy_percent": {"S": 68, "Cu": 15, "V": 13}}, {"branches": 2, "range_cm-1": [312, 318], "kinetic_energy_percent": {"V": 70, "S": 16, "Te": 11}}, {"branches": 1, "range_cm-1": [420, 429], "kinetic_energy_percent": {"S": 57, "V": 42}}], "zero_point_energy_meV_per_atom": 31.1, "vibrational_free_energy_meV_per_atom": {"50 K": 30, "100 K": 26, "200 K": 4, "298 K": -27, "600 K": -168, "1000 K": -413}, "vibrational_entropy_J_per_K_mol_atoms": {"50 K": 4.9, "100 K": 13.3, "200 K": 26.5, "298 K": 35.5, "600 K": 52.3, "1000 K": 64.9}, "isochoric_heat_capacity_J_per_K_mol_atoms": {"50 K": 8.3, "100 K": 16.0, "200 K": 21.6, "298 K": 23.3, "600 K": 24.5, "1000 K": 24.8}, "isochoric_specific_heat_at_298_K_J_per_g_K": 0.284, "mean_on_site_force_constant_N_per_m": {"Cu": 86, "V": 257, "Te": 138, "S": 164}, "rms_displacement_along_one_axis_at_298_K_Å": {"Cu": 0.116, "V": 0.087, "Te": 0.102, "S": 0.102}, "rms_displacement_along_one_axis_at_0_K_Å": {"Cu": 0.049, "V": 0.041, "Te": 0.039, "S": 0.05}, "rms_displacement_by_axis_at_298_K_Å": {"Cu": {"c": 0.12, "perpendicular to c": 0.114}, "V": {"c": 0.091, "perpendicular to c": 0.084}, "Te": {"c": 0.107, "perpendicular to c": 0.099}, "S": {"c": 0.098, "perpendicular to c": 0.103}}}, "structure": {"cell": {"a": 8.055, "c": 10.308}, "sites": [["Cu", "9b", 0.1599, 0.8401, 0], ["V", "3a", 0, 0, 0.1677], ["Te", "9b", 0.1727, 0.8273, 0.2496], ["S", "3a", 0, 0, 0.9538]], "relaxed_in": "r²SCAN", "starting_structure": "a calculated one, made by putting other elements into a structure from the Materials Project or the Crystallography Open Database and relaxing it with the learned potential PET-OMat"}, "ground_state": {"method": "r²SCAN", "program": "dft", "energy_above_hull_meV_per_atom": 3, "magnetic_order": "none"}, "notes_on_the_results": {"notes": ["The zone's boundary is listed only where a wave doubles the cell. The softest mode there has 60% of its kinetic energy on Te and 30% on Cu."]}, "run_times": {"this_property": ["r²SCAN single point (8 atoms, 400 k-points): 24 s on 4 vCPUs (AMD EPYC).", "r²SCAN single point, 46 runs: from 19 s (8 atoms, 400 k-points) to 2.0 min (16 atoms, 200 k-points) on 16 vCPUs, summing to 32 min.", "r²SCAN DFPT permittivity and Born charges with their ground state (8 atoms, 112 k-points, 250-point k-mesh for the density and further k-points of its own for the field's response): 33 s on 16 vCPUs (AMD EPYC).", "phonopy, phonon spectrum and thermal properties from given force constants (8 atoms): 2 s on 4 vCPUs (AMD EPYC).", "phonopy, phonon density of states from given force constants (8 atoms): 2 s on 4 vCPUs (AMD EPYC).", "phonopy, phonon dispersion from given force constants (8 atoms): 2 s on 4 vCPUs (AMD EPYC).", "Together these used 8.8 vCPU-hours."]}}